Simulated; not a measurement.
{"formula": "La2TaN3", "space_group": "C2/c", "property": "relaxed structure and formation energy", "method": {"name": "r²SCAN", "program": "dft", "known_error": "On compounds other than oxides and halides in our tests, it missed measured formation enthalpies by 0.06 eV per atom and volumes by 1.6% on average. Its competing phases and elements may have used any of our builds. Put on one zero, their energies agreed within 0.13 meV per atom in nine of ten, but about one magnetic run in fifty ended in another state."}, "notes": ["A learned potential took the relaxation's first steps, and DFT finished it. No distortion of lower symmetry was looked for, except any that an order of spins or orbitals brings, so the crystal may be unstable against one.", "The values with spin–orbit coupling rest on a further run, with no atom moved. All the others leave it out.", "The hull is built from a list of measured and predicted phases of these elements, in the same method. Most of those were relaxed by a learned potential and then loosely by DFT, which in a few left the potential's cell as it was.", "In our tests the cohesive energies of 22 transition metals missed by 0.4 eV per atom on average, and a compound carries its elements' errors in proportion.", "The states at the Fermi level are averaged over about 0.1 eV.", "A label such as La1 counts that element's sites, in the structure's order.", "The formation energy is relative to double hcp La, bcc Ta and N₂ molecules.", "Our list of phases has no other structure of this formula, so none was compared."], "values": {"formation_energy_eV_per_atom": -1.511, "energy_above_hull_meV_per_atom": 9, "cohesive_energy_eV_per_atom": 6.54, "band_gap_eV": 0.0, "states_at_fermi_level_per_eV_per_atom": 0.15, "unenhanced_sommerfeld_coefficient_mJ_per_K2_per_mol_of_atoms": 0.36, "density_g_per_cm3": 8.35, "volume_Å3_per_atom": 16.61, "magnetic_order": "none", "formation_energy_with_spin_orbit_eV_per_atom": -1.512, "band_gap_with_spin_orbit_eV": 0.0, "states_at_fermi_level_with_spin_orbit_per_eV_per_atom": 0.16, "dimensions_of_bonding": 3, "is_polar": false, "nearest_neighbours_Å": {"Ta–N": 1.98, "La–N": 2.52}, "neighbours": {"La1": "7 N at 2.55 to 3.14 Å, 4 Ta at 3.28 to 3.62 Å and 6 La at 3.52 to 3.97 Å", "La2": "7 N at 2.52 to 3.01 Å, 4 Ta at 3.28 to 3.47 Å and 5 La at 3.60 to 3.97 Å", "Ta": "4 N at 1.98 to 2.16 Å, 1 Ta at 2.91 Å and 8 La at 3.28 to 3.62 Å", "N1": "2 Ta at 1.99 Å (179° apart) and 4 La (2 at 2.78 and 2 at 2.82 Å)", "N2": "2 Ta at 2.16 Å (85° apart) and 4 La (2 at 2.55 and 2 at 2.76 Å)", "N3 and N4": "1 Ta at 1.98 to 2.00 Å and 5 La at 2.52 to 3.14 Å"}, "lowest_mixture_of_other_formulas": [{"formula": "La3Ta2N6", "space_group": "I4/mmm", "share_of_atoms": 0.611, "formation_energy_eV_per_atom": -1.643, "structure_is_from": "the Materials Project"}, {"formula": "La6N5", "space_group": "C2/m", "share_of_atoms": 0.306, "formation_energy_eV_per_atom": -1.408, "structure_is_from": "Alexandria"}, {"formula": "Ta2N", "space_group": "P-31m", "share_of_atoms": 0.083, "formation_energy_eV_per_atom": -1.035, "structure_is_from": "the Materials Project"}], "energy_above_that_mixture_meV_per_atom": 9}, "structure": {"cell": {"a": 5.611, "b": 11.306, "c": 12.598, "beta": 94.22}, "sites": [["La", "8f", 0.2161, 0.1986, 0.3588], ["La", "8f", 0.2291, 0.1135, 0.923], ["Ta", "8f", 0.205, 0.4969, 0.828], ["N", "4e", 0, 0.0041, 0.25], ["N", "4e", 0, 0.3621, 0.25], ["N", "8f", 0.2029, 0.3317, 0.8836], ["N", "8f", 0.2354, 0.0983, 0.5447]], "relaxed_in": "r²SCAN", "before_relaxation": {"source": "a calculated one from the Alexandria database", "space_group": "C2/c", "cell": {"a": 5.635, "b": 11.329, "c": 12.623, "beta": 94.29}, "sites": [["La", "8f", 0.2156, 0.1991, 0.3594], ["La", "8f", 0.2273, 0.1137, 0.9233], ["Ta", "8f", 0.2055, 0.497, 0.8285], ["N", "4e", 0, 0.0051, 0.25], ["N", "4e", 0, 0.3614, 0.25], ["N", "8f", 0.1996, 0.3314, 0.8844], ["N", "8f", 0.2327, 0.0997, 0.5442]]}}, "notes_on_the_results": {"notes": ["Through its 7 N, La1 shares faces with 2 La, edges with 7 La and 3 Ta, and corners with 5 La and 3 Ta. Through its 7 N, La2 shares a face with 1 La, edges with 8 La and 4 Ta, and corners with 7 La and 1 Ta. Through its 4 N, Ta shares edges with 7 La, and corners with 4 La and 2 Ta (Ta–N–Ta 85 to 179°).", "No lower state came from starting with parallel spins."]}, "run_times": {"relaxation_and_ground_state": ["The learned potential PET-MAD, first guess at the structure, which DFT may not use (24 atoms): 11 s on 4 vCPUs (Intel Xeon).", "r²SCAN single point, 5 runs (24 atoms): from 28 s (24 k-points, spin-polarised) to 73 s (96 k-points, spin-polarised, light settings) on 4 vCPUs, summing to 3.8 min.", "r²SCAN relaxation (24 atoms, 120 k-points, 8 steps): 3.5 min on 4 vCPUs (Intel Xeon Platinum 8488C).", "r²SCAN single point with band energies (24 atoms, 147 k-points, bands at 187 k-points): 1.8 min on 4 vCPUs (AMD EPYC 9R45).", "r²SCAN single point with density of states (24 atoms, 50 k-points, 400-point k-mesh for the density of states): 60 s on 4 vCPUs (Intel Xeon 6975P-C).", "r²SCAN+SOC single point with density of states (24 atoms, 50 k-points, 400-point k-mesh for the density of states): 6 s on one H100 GPU.", "Together these used 41 vCPU-minutes and 6 s of an H100."]}}